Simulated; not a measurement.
{"formula": "LaNb6Sn5", "space_group": "R-3m", "property": "optical response and colour of a metal", "method": {"name": "r²SCAN", "program": "dft", "known_error": "In our tests on 21 metals, its reflectance near 633 nm missed the measured one by 4 percentage points in the median, but by 19 to 28 in copper, TiN and AuAl₂, and in an earlier test by 38 in VN."}, "notes": ["The spectrum is that of independent particles, without local fields or spin–orbit coupling. The free electrons' damping isn't calculated, but taken as 0.1 eV. The transitions between bands are smeared by 0.1 eV, and their lifetimes, which would smooth peaks and dips, are left out.", "A reflectance is a flat surface's at normal incidence, and the colour is that of its mirror reflection in daylight. They and ε are means over polarisations. The film is free-standing and has that mean ε, and the sunlight is AM1.5G. The sphere is far smaller than the wavelength, and a value for a range is a mean over photon energy.", "r²SCAN misplaces the f levels of La, so the transitions from or to them are unreliable.", "The lowest plasmon is taken as the first energy at which ε₁ rises through zero with an ε₂ under 2, or under 5 if that zero is sharp. The strongest peak of energy loss can lie far higher. Over 8 eV ε₁ often grazes zero, so the plasmon can be many eV wide, and another zero could have counted. Its energy hasn't been tested against measurement."], "structure": {"cell": {"a": 5.846, "c": 52.092}, "sites": [["La", "6c", 0, 0, 0.0902], ["Nb", "18h", 0.16, 0.84, 0.4733], ["Nb", "18h", 0.1665, 0.8335, 0.2871], ["Sn", "6c", 0, 0, 0.029], ["Sn", "6c", 0, 0, 0.1492], ["Sn", "6c", 0, 0, 0.2404], ["Sn", "6c", 0, 0, 0.3333], ["Sn", "6c", 0, 0, 0.4256]], "relaxed_in": "r²SCAN", "starting_structure": "a guess, made by putting other elements into another crystal's structure, and relaxing or resizing it with learned potentials"}, "values": {"unscreened_plasma_energy_of_free_electrons_eV": 1.95, "least_unscreened_plasma_energy_over_polarisations_eV": 0.99, "polarisation_of_plasmon_and_onset": "across c", "lowest_plasmon_eV": 16.57, "interband_onset_eV": null, "reflectance_percent": {"450 nm": 50, "550 nm": 48, "633 nm": 51, "650 nm": 51}, "permittivity_at_633_nm": {"ε1": 4.1, "ε2": 20}, "interband_ε2": {"0.5 eV": 65, "0.75 eV": 47, "1 eV": 37, "1.25 eV": 28, "1.5 eV": 25, "2 eV": 19, "3 eV": 17, "5 eV": 13}, "colour_CIELAB": {"L*": 75, "a*": 2, "b*": -1, "C*": 2}, "sunlight_absorbed_by_an_opaque_piece_percent": 46, "daylight_through_a_10_nm_film_percent": 24, "width_of_hyperbolic_range_eV": 0.0, "absorption_of_a_small_sphere_in_water_um2_per_um3": {"400 to 700 nm": 12, "700 to 1350 nm": 4.9}, "mean_interband_ε2_from_800_to_2500_nm": 38}, "ground_state": {"method": "r²SCAN", "program": "dft", "energy_above_hull_meV_per_atom": 0, "magnetic_order": "none"}, "notes_on_the_results": {"notes": ["The free electrons' plasma energy is 1.95 eV (2.3 across c and 1.0 along c). The plasmon is given for light polarised across c, where the crystal conducts best. That polarisation's ε₁ first rises through zero at 0.34 eV, but with an ε₂ of 89 that is too damped to count as a plasmon. The lowest zero that is sharp, or has little loss, is the plasmon at 16.57 eV.", "For light polarised across c, the ε₂ of the transitions between bands is already over 1 at 0.3 eV, the lowest energy that is looked at, so no onset is given. A clear window, in which it stays under 1 just above the plasmon, is looked for only where the plasmon lies under 5 eV.", "At 633 nm, depending on the polarisation, it reflects 50% across c and 52% along c, a contrast of 2 points.", "The absorption of a small sphere of it in water has no strong, clear peak between 0.5 and 5 eV, but rises to 41 μm² per μm³ by 5 eV. The sphere's plasmon needs ε₁ near −3.5 and a small ε₂.", "From 3.61 eV to 4.06 eV, ε₁ is negative for one polarisation and positive for another, and that is the widest of several such stretches. But to count as hyperbolic it has to be larger in size than ε₂ in both, and no such range is 0.05 eV wide. Within that stretch it comes nearest at 3.76 eV, where ε is 3.2 + 14i across c and −2.0 + 14i along c."]}, "run_times": {"this_property": ["r²SCAN single point with independent-particle optics (24 atoms, 128 k-points, 389 bands, k·p interpolation between the k-points): 4.4 min on 16 vCPUs (Intel Xeon)."]}}